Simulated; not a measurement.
{"formula": "Sr2Pb2Cu2RuO8Cl", "space_group": "P4/mmm", "property": "orbital make-up of the electronic states", "method": {"name": "r²SCAN+U (U = 3 eV on Cu), with Löwdin's projections of the states", "program": "our DFT code", "known_error": "In our tests on eleven compounds of Cr to Ni, VASP's U, which acts on other orbitals than our DFT code's, gave the d states 1 to 9 points more of the valence edge, in one made the lowest empty state another band's, and moved the d states' centre up by up to 0.4 eV and the anion's p down by up to 0.6 in the five where those were compared, while another choice of orbitals often changes a share by 10 to 60% of itself."}, "notes": ["Our DFT code projects the states on free atoms' orbitals, made orthogonal by Löwdin's method, and our own script averages over energy, so counts and shares are approximate.", "A shell's centre is the mean energy of the middle 80% of its filled states, over all its element's atoms, and its marks are the means around their 10% and 90% points. Its count includes its share of the bonds, so a formally empty shell has one too.", "What a shell has below the lowest energy that is counted, as in the 2s bands of N, O and F, is left out, so its count can be short.", "Energies are from the valence-band top, and states are counted down to −12 eV, or −17 for Pb 6s. A shell may have gaps between its marks, so its centre is a mean and needn't be a level. Weight in a distant band can pull a mark far out, and the centre too.", "The U lowers the filled states of the shell that it acts on and raises the empty ones, so these figures depend on its size.", "The shares of the highest filled and the lowest empty state are means over any states that are degenerate with them. Those within 0.3 eV can differ, since a flatter band nearby can outweigh that state.", "The rest of the states lies in shells that aren't named, such as most elements' outer s, or in no orbital, as between the atoms. Most metals' empty p shells aren't projected on, so their neighbours' counts and shares take in part of that weight.", "The empty d shell of Sr is projected on for the shares, and not for the counts.", "The d shell of Sr is wide enough to take in part of the neighbours' states, so its weight in the filled states can be too high.", "These states are calculated without spin–orbit coupling, which would split Pb 6p.", "The remaining notes are on the crystal's structure and ground state.", "The magnetic orders were compared without spin–orbit coupling, which is strong on Ru, and can change which is lowest.", "r²SCAN+U can choose the wrong magnetic order, or give one to a crystal that really has none.", "Where Cu is beyond divalent, the gap and the moments can be false: r²SCAN with a U gave both to LaCuO₃, whose films are paramagnetic metals (Wang et al., arXiv:2504.07369, 2025)."], "caution": "The crystal's structure or ground state is in some doubt; see the notes after the results.", "values": {"filled_shells": {"Pb 6s": {"electrons_per_atom": 1.8, "centre_eV": -5.9, "lower_mark_eV": -7.7, "upper_mark_eV": -0.8}, "Pb 6p": {"electrons_per_atom": 1.1, "centre_eV": -3.0, "lower_mark_eV": -5.2, "upper_mark_eV": -1.0}, "Cu 3d": {"electrons_per_atom": 9.2, "centre_eV": -3.53, "lower_mark_eV": -5.5, "upper_mark_eV": -1.3}, "Ru 4d": {"electrons_per_atom": 5.6, "centre_eV": -4.67, "lower_mark_eV": -7.1, "upper_mark_eV": -0.6}, "O 2p": {"electrons_per_atom": 5.1, "centre_eV": -2.93, "lower_mark_eV": -6.1, "upper_mark_eV": -0.8}, "Cl 3p": {"electrons_per_atom": 5.5, "centre_eV": -2.28, "lower_mark_eV": -3.7, "upper_mark_eV": -1.0}}, "shares_within_0.3_eV_of_the_valence_band_top_percent": {"O 2p": 62, "Ru 4d": 13, "Cu 3d": 11, "Cl 3p": 5, "Pb 6s": 4, "Sr 4d": 1, "Pb 6p": 1, "the rest": 3}, "shares_within_0.3_eV_of_the_conduction_band_bottom_percent": {"Ru 4d": 75, "O 2p": 6, "the rest": 19}, "shares_of_the_highest_filled_state_percent": {"O 2p": 74, "Cu 3d": 20, "Ru 4d": 3, "Sr 4d": 1, "the rest": 3}, "shares_of_the_lowest_empty_state_percent": {"Ru 4d": 79, "the rest": 20}}, "structure": {"cell": {"a": 3.877, "c": 15.343}, "sites": [["Sr", "2g", 0, 0, 0.1449], ["Pb", "2g", 0, 0, 0.3751], ["Cu", "2h", 0.5, 0.5, 0.269], ["Ru", "1c", 0.5, 0.5, 0], ["O", "2f", 0, 0.5, 0], ["O", "2h", 0.5, 0.5, 0.1255], ["O", "4i", 0, 0.5, 0.2788], ["Cl", "1d", 0.5, 0.5, 0.5]], "relaxed_in": "r²SCAN+U (U = 3 eV on Cu)", "starting_structure": "a calculated one from the Materials Project"}, "ground_state": {"method": "r²SCAN+U", "program": "our DFT code", "energy_above_hull_meV_per_atom": 20, "magnetic_order": "antiferromagnetic"}, "notes_on_the_results": {"notes": ["The remaining notes are on the crystal's structure and ground state.", "The crystal's relaxation began in space group Amm2 with 16 atoms in the primitive cell, and ended within 0.03 Å of the higher symmetry of space group P4/mmm.", "The electrons with a U may settle in several states, and this is the lowest that a search found in this cell.", "The ground state's band edges weren't searched for again with spin–orbit coupling, so its gap with that may be too wide.", "The crystal has moments on Ru, which has no U, and in our tests on such compounds the gap in r²SCAN+U was typically a third of HSE06's."]}, "run_times": {"this_property": ["Our DFT code, r²SCAN+U single point with density of states, 2 runs (32 atoms, 6×6×6 k-mesh, 11×11×11 k-mesh for the density of states, spin-polarised): 11 to 13 min each on 16 vCPUs (Intel Xeon).", "Of these, the runs added for the analysis of the shells (methods run: r²SCAN+U) used 3.5 vCPU-hours.", "Of these, the runs added for the analysis of the band edges (methods run: r²SCAN+U) used 2.8 vCPU-hours.", "A calculation may also rest on runs that weren't added for it."]}}